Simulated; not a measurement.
{"formula": "CaIn2P2", "space_group": "R-3m", "property": "spin–orbit splittings at the band edges", "method": {"name": "r²SCAN with spin–orbit coupling", "program": "dft", "known_error": "In our tests on 11 semiconductors with no atom heavier than tellurium, r²SCAN's split-off energies were typically 5% under the measured ones (in Carrier and Wei, arXiv:cond-mat/0403409), while its gaps are usually too narrow, and its spin splittings have had only one test against measurement (Sakano et al., arXiv:1205.3005)."}, "notes": ["The bands, and so the gap, were made self-consistent with spin–orbit coupling, with no atom moved.", "The crystal has an inversion, which with time reversal keeps every level twofold, so no band's spins are split.", "Coordinates of k are in the reciprocal axes of the conventional cell."], "caution": "The crystal's structure or ground state is in some doubt; see the notes after the results.", "structure": {"cell": {"a": 4.037, "c": 26.088}, "sites": [["Ca", "3a", 0, 0, 0], ["In", "6c", 0, 0, 0.4468], ["P", "6c", 0, 0, 0.265]], "relaxed_in": "r²SCAN+rVV10", "starting_structure": "a calculated one from the Alexandria database"}, "values": {"r²SCAN_gap_without_the_coupling_eV": 0.83, "r²SCAN_gap_with_the_coupling_eV": 0.84, "valence_top_at": "zone-boundary point k = (0, 0, 1.5)", "conduction_bottom_at": "zone-boundary point k = (0.5, 0, 0.5)", "valence_spin_splitting_meV": 0, "valence_spin_splitting_coefficient_α_eV_Å": 0, "conduction_spin_splitting_meV": 0, "conduction_spin_splitting_coefficient_α_eV_Å": 0}, "ground_state": {"method": "r²SCAN+rVV10", "program": "dft", "energy_above_hull_meV_per_atom": 0, "magnetic_order": "none"}, "notes_on_the_results": {"notes": ["Without the coupling, neither edge is a threefold level that lies clear of the other bands, so no split-off energy is given.", "The remaining notes are on the crystal's structure and ground state.", "At its size, the gap in r²SCAN+rVV10 is typically 20 to 40% too narrow, by our tests, and can be under half the real one."]}, "run_times": {"this_property": ["r²SCAN single point, 2 runs (5 atoms): 5 s (392 k-points) and 7 s (100 k-points) on 4 vCPUs (AMD EPYC).", "r²SCAN single point with band energies, 2 runs (5 atoms, 242 k-points): 5 s (bands at 9 k-points) and 11 s (bands at 104 k-points) on 4 vCPUs (AMD EPYC).", "r²SCAN+SOC single point with band energies (5 atoms, 121 k-points, with a search for the band edges over many further k-points): 8 s on 16 vCPUs (AMD EPYC).", "Together these used 4.0 vCPU-minutes."]}}